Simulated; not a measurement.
{"formula": "Sr7Hf(BO3)6", "space_group": "R-3", "property": "point defect", "of": {"defect": "Nb on Hf's site"}, "method": {"name": "HSE06 supercell at one k-point, with the atoms held where r²SCAN left them after a search in PBEsol, and corrected for its size", "program": "VASP 6.6.1, with our DFT code for the band gap and the permittivities, and pydefect 0.10.1 for the correction"}, "notes": ["Charges from +1 to −3 were calculated, in a supercell of 64 atoms whose images lie 9.6 Å apart. There, at one mean-value k-point, away from Γ, VASP relaxed 21 defect structures with PBEsol, and then, with r²SCAN, the best at each charge that the defect held. A relaxation stops, often at its first step in the second functional, once it is predicted to gain under 4 meV more in the first or 8 meV in the second, and that gain is counted. One that runs out of steps may have up to 50 meV left. The size correction (after Kumagai and Oba) uses a static permittivity of 10.5 to 11.1 by axis.", "Where Nb has a partly filled d or f shell, its levels are less sure, since its structures and spins come from semilocal functionals, and a hybrid too can misplace such a shell.", "Each charge's spin was chosen at a k-point that splits degenerate levels, and in PBEsol unless another came close there, so a higher one may be the true one. Only the nearest neighbours are listed, so longer bonds may be left out.", "The remaining notes are on the crystal's structure and ground state.", "The gap in r²SCAN is typically 20 to 30% too narrow, by our tests."], "caution": "Some of these results are doubtful; see the notes after them.", "structure": {"cell": {"a": 12.497, "c": 9.413}, "sites": [["Sr", "3a", 0, 0, 0], ["Sr", "18f", 0.0406, 0.4628, 0.316], ["Hf", "3b", 0, 0, 0.5], ["B", "18f", 0.0553, 0.1988, 0.2429], ["O", "18f", 0.0067, 0.7428, 0.7992], ["O", "18f", 0.0399, 0.1561, 0.3844], ["O", "18f", 0.0475, 0.8669, 0.1581]], "relaxed_in": "r²SCAN", "starting_structure": "a calculated one from the Materials Cloud three-dimensional crystals database, as copied in the data set Massive Atomic Diversity"}, "values": {"host_band_gap_eV": 6.12, "stable_charges": [1, 0, -1, -2], "transition_levels": [{"charges": "+1/0", "above_valence_band_eV": 3.14, "below_conduction_band_eV": 2.98}, {"charges": "0/-1", "above_valence_band_eV": 4.21, "below_conduction_band_eV": 1.91}, {"charges": "-1/-2", "above_valence_band_eV": 5.18, "below_conduction_band_eV": 0.94}]}, "ground_state": {"method": "r²SCAN", "program": "our DFT code", "energy_above_hull_meV_per_atom": 0, "magnetic_order": "none"}, "notes_on_the_results": {"notes": ["VASP then ran HSE06 on four of the defect's structures and on the perfect cell, with the atoms held. Those are the states that were stable in r²SCAN or might become so, with any other spin that lay lowest in PBEsol but that neither of the two could hold, and the hybrid hasn't tested any other charge. The valence-band top is the perfect cell's highest level, moved by r²SCAN's step from its k-point to the true top, and the gap of 6.1 eV is HSE06's by our DFT code. These values leave out spin–orbit coupling, which hardly changes the ground state's gap.", "As the Fermi level rises through the gap, the defect's charge goes from +1 to 0, then −1, then −2. (+1/0) lies 3.14 eV above the valence-band top and 2.98 eV below the conduction-band bottom. (0/−1) lies 4.21 eV above the valence-band top and 1.91 eV below the conduction-band bottom. (−1/−2) lies 5.18 eV above the valence-band top and 0.94 eV below the conduction-band bottom.", "Counting from the valence-band top, the study from r²SCAN's energies, in the same gap, has (+1/0) at 3.30 eV; (0/−1) at 4.28 eV; (−1/−2) at 5.13 eV.", "At a charge of +1, it has 6 O at 2.00 Å, where Hf had 6 O at 2.07 Å. At a charge of 0, with one unpaired electron and 95% of the atoms' spin on one Nb, it has 6 O at 2.08 Å, where Hf had 6 O at 2.07 Å. At a charge of −1, with two unpaired electrons and 95% of the atoms' spin on one Nb, it has 6 O at 2.13 to 2.21 Å, where Hf had 6 O at 2.07 Å. At a charge of −2, with three unpaired electrons and 95% of the atoms' spin on one Nb, it has 6 O at 2.27 Å, where Hf had 6 O at 2.07 Å.", "In the study in r²SCAN, the last electron at a charge of −2 is bound hardly more deeply, if at all, than one that traps itself in the perfect crystal, which gains 0.88 eV with its self-interaction avoided. So it may belong or pass to the host, and that charge may not be stable. HSE06 often makes so wide a gap too narrow, by a few tenths of an eV or, in the widest, by over 2 eV, so levels may lie further from one edge or both than is given, and one just inside the true gap may be missed."], "on_the_method": {"known_error": "Twenty donors' levels were 0.13 eV from measured ones on average, but the eight deeper than 0.1 eV were 0.3 off and the worst 1.2."}}, "run_times": {"this_property": ["Our DFT code, HSE06 single point with band energies (32 atoms, 3×3×3 k-mesh, bands at 1 k-point): 1.9 min on 16 vCPUs (AMD EPYC).", "Our DFT code, r²SCAN single point with band energies (32 atoms, 54 k-points, bands at 4 k-points): 10 s on 16 vCPUs (AMD EPYC).", "Our DFT code, r²SCAN DFPT Γ-point phonons, permittivity and Born charges with their ground state (32 atoms, 3×3×3 k-mesh, further k-points of its own for the field's response): 76 s on 16 vCPUs (AMD EPYC).", "pydefect, finite-size charge corrections, 25 runs: 2 to 3 s each on 4 vCPUs, summing to 62 s.", "Its runs, timed or not, include those on the perfect crystal, and the semilocal search for the defect's structures."]}}